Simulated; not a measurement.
{"formula": "C20H32Cl9In3P4", "space_group": "P1", "property": "surface energy and band edges", "of": {"face": "(1 0 0)", "terminations": ["H, with CH at 0.87 Å, H at 1.09 Å, C2H2 (out of C2PH3) at 1.41 Å, C (out of CH) at 2.00 Å, CH (out of C2H2Cl) at 2.45 Å, C at 2.63 Å, H (out of CH) at 2.87 Å, C at 3.13 Å, PH2 (out of CPH3) at 3.41 Å, C at 4.17 Å, CH at 4.32 Å, PHCl at 4.62 Å, In at 4.80 Å, half a plane of H at 4.97 Å and H at 5.21 Å beneath it as cut", "half a plane of H, with CH at 0.90 Å, H at 1.09 Å, CH at 1.38 Å, CH (out of CPH3) at 1.53 Å, C (out of CH) at 2.06 Å, CHCl (out of C2H2Cl) at 2.50 Å, C at 2.65 Å, H (out of CH) at 2.93 Å, CCl at 3.19 Å, PH (out of C2PH3) at 3.42 Å, H at 3.74 Å, C2H at 4.36 Å, PCl at 4.64 Å, InH at 4.81 Å and 2 H at 5.18 Å beneath it as cut"]}, "method": {"name": "r²SCAN+rVV10 on a slab", "program": "dft"}, "notes": ["The cut isn't flat, but goes round some atoms.", "The cut breaks 0.9 In–Cl (2.62 Å) bonds per nm², for the two new faces together.", "The slab's two sides differ, so its energy and stress are their means, and any pair of numbers is in the order of the terminations.", "The slab is bare and stoichiometric. A learned potential (PET-OMat) chose its cut.", "The remaining notes are on the crystal's structure and ground state.", "The gap in r²SCAN+rVV10 is typically 20 to 30% too narrow, by our tests."], "caution": "Some of these results are doubtful; see the notes after them.", "values": {"mean_surface_energy_J_per_m2": null, "ionisation_energy_eV": null, "electron_affinity_eV": null}, "structure": {"cell": {"a": 8.029, "b": 9.342, "c": 12.77, "alpha": 102.39, "beta": 93.37, "gamma": 93.09}, "sites": [["In", "1a", 0.0053, 0.0007, 0.003], ["In", "1a", 0.0903, 0.482, 0.5936], ["In", "1a", 0.6742, 0.3988, 0.4385], ["C", "1a", 0.1429, 0.5563, 0.8944], ["C", "1a", 0.1432, 0.0798, 0.4893], ["C", "1a", 0.1827, 0.6696, 0.1954], ["C", "1a", 0.2445, 0.7975, 0.2673], ["C", "1a", 0.2607, 0.54, 0.1924], ["C", "1a", 0.2935, 0.2166, 0.7036], ["C", "1a", 0.3234, 0.2236, 0.2418], ["C", "1a", 0.3582, 0.3481, 0.7741], ["C", "1a", 0.3729, 0.0871, 0.7035], ["C", "1a", 0.3844, 0.7954, 0.3358], ["C", "1a", 0.402, 0.536, 0.2608], ["C", "1a", 0.4318, 0.6636, 0.8003], ["C", "1a", 0.4649, 0.666, 0.3338], ["C", "1a", 0.5014, 0.3457, 0.8412], ["C", "1a", 0.5141, 0.0865, 0.7714], ["C", "1a", 0.5788, 0.2161, 0.8402], ["C", "1a", 0.5947, 0.3173, 0.1298], ["C", "1a", 0.6185, 0.8005, 0.5481], ["C", "1a", 0.8159, 0.7528, 0.3605], ["C", "1a", 0.9419, 0.1298, 0.6755], ["P", "1a", 0.1091, 0.2093, 0.6122], ["P", "1a", 0.2638, 0.5213, 0.7776], ["P", "1a", 0.4947, 0.3613, 0.2554], ["P", "1a", 0.6502, 0.6721, 0.4242], ["H", "1a", 0.0389, 0.0825, 0.4309], ["H", "1a", 0.0445, 0.469, 0.8867], ["H", "1a", 0.0734, 0.6713, 0.1416], ["H", "1a", 0.0864, 0.6606, 0.8977], ["H", "1a", 0.1497, 0.9685, 0.5022], ["H", "1a", 0.1829, 0.8984, 0.2692], ["H", "1a", 0.2226, 0.562, 0.9676], ["H", "1a", 0.2596, 0.1151, 0.4593], ["H", "1a", 0.2095, 0.4407, 0.1366], ["H", "1a", 0.2416, 0.2226, 0.1704], ["H", "1a", 0.2522, 0.2469, 0.3128], ["H", "1a", 0.3231, -0.0148, 0.6505], ["H", "1a", 0.3757, 0.1167, 0.2338], ["H", "1a", 0.3774, 0.766, 0.7935], ["H", "1a", 0.4326, 0.8963, 0.3908], ["H", "1a", 0.495, 0.6795, 0.8803], ["H", "1a", 0.5215, 0.635, 0.7396], ["H", "1a", 0.504, 0.7643, 0.5796], ["H", "1a", 0.5025, 0.3104, 0.0622], ["H", "1a", 0.5542, 0.4465, 0.8944], ["H", "1a", 0.5747, -0.0145, 0.7711], ["H", "1a", 0.6099, 0.9119, 0.5355], ["H", "1a", 0.6484, 0.2111, 0.1238], ["H", "1a", 0.6899, 0.2164, 0.8927], ["H", "1a", 0.6951, 0.3997, 0.1277], ["H", "1a", 0.725, 0.7985, 0.605], ["H", "1a", 0.7849, 0.8618, 0.3506], ["H", "1a", 0.8298, 0.6831, 0.2817], ["H", "1a", 0.8253, 0.1243, 0.6261], ["H", "1a", 0.929, 0.1993, 0.7545], ["H", "1a", 0.9328, 0.7593, 0.4098], ["H", "1a", 0.9715, 0.0202, 0.685], ["Cl", "1a", 0.0032, 0.2528, 0.992], ["Cl", "1a", 0.1088, 0.741, 0.5871], ["Cl", "1a", 0.2877, 0.9392, 0.0036], ["Cl", "1a", 0.3828, 0.4389, 0.5174], ["Cl", "1a", 0.6562, 0.1392, 0.4429], ["Cl", "1a", 0.7865, 0.4786, 0.642], ["Cl", "1a", 0.8468, 0.8507, 0.8531], ["Cl", "1a", 0.8867, 0.9811, 0.1656], ["Cl", "1a", 0.9774, 0.4028, 0.3901]], "relaxed_in": "r²SCAN+rVV10", "starting_structure": "a measured one from the Crystallography Open Database", "slab": {"atoms": 204, "thickness_A": 24.0, "surface_cell": {"a": 9.34, "b": 12.77, "gamma": 102.4}}}, "ground_state": {"method": "r²SCAN+rVV10", "program": "dft", "energy_above_hull_meV_per_atom": 64, "magnetic_order": "none"}, "notes_on_the_results": {"notes": ["As cut, the slab has an electric field inside, from a polar cut or from charge that passes between its sides, and it wasn't relaxed. Another termination of this face needn't have one. Such a field tilts a slab's levels, and makes its energy depend on its thickness. So its figures are unreliable, and none is given as a value."], "on_the_method": {"known_error": "None applies, since it gives no value."}}, "run_times": {"this_property": ["The learned potential PET-OMat, first guess at the structure, which DFT may not use (68 atoms): 74 s on 4 vCPUs (AMD EPYC).", "The learned potential PET-OMat, screening and relaxations of candidate slabs, 11 runs: from 8 s (at most 128 atoms) to 19 min (at most 200 atoms, 11 faces) on 16 vCPUs, summing to 50 min.", "r²SCAN+rVV10 single point, 23 runs: from 30 s (68 atoms, 24 k-points) to 16 min (204 atoms, 30 k-points, cell with vacuum) on 16 vCPUs, summing to 89 min.", "r²SCAN+rVV10 single point with band energies, 2 runs (68 atoms, bands at 1 k-point): 18 s (8 k-points) and 29 s (12 k-points) on 16 vCPUs (Intel Xeon).", "HSE06 single point with band energies (68 atoms, 6 k-points, bands at 4 k-points): 1.7 min on 32 vCPUs (Intel Xeon).", "Together these used 38 vCPU-hours.", "These runs were for 8 cuts of its faces together."]}}